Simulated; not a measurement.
{"formula": "Rb2TcI4Cl2", "space_group": "C2/m", "property": "refractive index and optical absorption", "method": {"name": "r²SCAN+rVV10 by independent particles, moved to HSE06's gap, without excitons, local fields, phonons or spin–orbit coupling", "program": "dft", "known_error": "We have no test on magnets, and in our tests on 54 other crystals with direct gaps over 1.2 eV, it missed the refractive index measured below the gap by 3% on average."}, "notes": ["In a magnet one shift for all transitions is crude, and those within an ion's own shell, which colour many such crystals, are missing. If p, d or f levels of I form a band edge, spin–orbit coupling mixes them, which can brighten a weak or forbidden transition, though not one that parity forbids, and can shrink the spread between polarisations.", "Spin–orbit coupling, which is left out, may change the gap and this spectrum.", "The onsets share the error of HSE06's gap. In our one test on a magnet of a 4d or 5d metal HSE06's gap was about 2 eV wider than the measured one, and in 44 magnetic insulators of 3d metals it missed by 0.7 eV on average.", "The remaining notes are on the crystal's structure and ground state.", "Without a U, the gap in r²SCAN+rVV10 of a compound with moments on an open d shell can be several times too narrow.", "r²SCAN+rVV10 can choose the wrong magnetic order, or give one to a crystal that really has none."], "structure": {"cell": {"a": 12.942, "b": 7.867, "c": 8.001, "beta": 128.56}, "sites": [["Rb", "4i", 0.2483, 0, 0.789], ["Tc", "2a", 0, 0, 0], ["I", "8j", 0.0281, 0.2456, 0.2699], ["Cl", "4i", 0.2308, 0, 0.19]], "relaxed_in": "r²SCAN+rVV10", "starting_structure": "a calculated one from the Alexandria database"}, "values": {"refractive_index_at_long_wavelengths": 2.19, "electronic_permittivity": 4.8, "refractive_index_at_589_nm": 2.59, "refractive_index_at_589_nm_by_polarisation": {"nearly perpendicular to the bc plane": 2.17, "at 9° from c": 2.67, "along b": 2.89}, "birefringence_at_long_wavelengths": 0.268, "birefringence_at_589_nm": 0.714, "abbe_number": null, "onset_of_direct_absorption_at_1_per_μm_eV": 2.2, "onset_above_band_gap_eV": 0.27, "onset_of_direct_absorption_at_10_per_μm_eV": 2.36, "direct_absorption_at_589_nm_per_μm": 0.22, "efficiency_of_an_ideal_solar_cell_0.5_μm_thick_by_direct_absorption_percent": 16.9}, "ground_state": {"method": "r²SCAN+rVV10", "program": "dft", "energy_above_hull_meV_per_atom": 12, "magnetic_order": "antiferromagnetic"}, "notes_on_the_results": {"notes": ["Every transition is moved up by 0.71 eV, which makes the least direct gap 2.00 eV, as in HSE06. The band gap in HSE06 is 1.93 eV, and without phonons nothing is absorbed between the two.", "The transition across r²SCAN+rVV10's least direct gap is forbidden or nearly so: its Kane energy 2|p|²/m is under 0.01 eV. The first transition at that point whose mean Kane energy is 1 eV or more lies 1.89 eV higher.", "Some polarisation reaches 1 per μm at 2.17 eV, and at 2.47 eV all of them do, a spread of 0.31 eV. The first polarisation lies along b and the last nearly perpendicular to the bc plane, 90° apart.", "Up to 9 eV, the mean ε₂, smoothed by 0.1 eV, has 5 peaks, of which the lowest in energy and the most prominent are 3.0 at 2.5 eV, 4.2 at 3.9 eV, 2.2 at 5.0 eV and 2.1 at 6.1 eV.", "Light of 589 nm lies above the direct gap, so the index there is the real part of a complex one, which we haven't tested and which can change fast with the wavelength. The mean index doesn't rise from 656 nm to 486, where it is 2.43 and 2.32, so it has no Abbe number.", "Sunlight (AM1.5G) offers 16.2 mA/cm² above the band gap of 1.93 eV, of which a film 500 nm thick on a mirror, with no reflection at its front, absorbs 11.3 by direct transitions. With only the radiative loss of a perfect absorber with that gap, a film's efficiency would be 16.9%."]}, "run_times": {"this_property": ["HSE06 single point with band energies (18 atoms, 12 k-points, bands at 8 k-points, spin-polarised): 88 s on 32 vCPUs (Intel Xeon).", "r²SCAN+rVV10 single point with independent-particle optics (18 atoms, 64 k-points, 233 bands, k·p interpolation between the k-points, spin-polarised): 3.8 min on 16 vCPUs (Intel Xeon).", "r²SCAN+rVV10 single point with independent-particle optics (18 atoms, 64 k-points, 1 k-point for the optics, 41 empty bands, spin-polarised): 1.8 min on 16 vCPUs (Intel Xeon).", "Together these used 2.3 vCPU-hours."]}}